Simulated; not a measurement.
{"formula": "Nb4InC2As", "space_group": "P-6m2", "property": "Bader charges", "method": {"name": "r²SCAN, with Bader's analysis of the density", "program": "our DFT code", "known_error": "In our tests on over 100 crystals, our DFT code's and VASP's mean charges of an element differed by 0.01 e in the median, and by about 0.3 e at most, in perchlorates, where our DFT code's match a calculation with all the electrons."}, "notes": ["Sites are numbered by element in the order of the structure's list, and are given only where an element's atoms differ by 0.05 e or more.", "A Bader charge is not an oxidation state: in a salt it's usually smaller, and in an alloy it also counts how the atoms share the space.", "Our own script averages the atoms' charges, and gives any maximum of the density on a bond between two like atoms of a non-metal or metalloid to those atoms.", "Electrons between the atoms, as in an electride, count as an atom's unless the density has a maximum there."], "values": {"mean_charges_e": {"Nb": 1.36, "In": -0.55, "C": -1.89, "As": -1.11}, "charges_of_unlike_sites_e": {"Nb1": 1.47, "Nb2": 1.25}, "mean_basin_volumes_Å3": {"Nb": 13.5, "In": 24.0, "C": 11.8, "As": 19.6}}, "structure": {"cell": {"a": 3.262, "c": 13.143}, "sites": [["Nb", "2g", 0, 0, 0.3583], ["Nb", "2h", "1/3", "2/3", 0.1818], ["In", "1a", 0, 0, 0], ["C", "2i", "2/3", "1/3", 0.2669], ["As", "1d", "1/3", "2/3", 0.5]], "relaxed_in": "r²SCAN", "starting_structure": "a calculated one, made by putting other elements into a structure from the Materials Project or the Crystallography Open Database and relaxing it with the learned potential PET-OMat"}, "ground_state": {"method": "r²SCAN", "program": "our DFT code", "energy_above_hull_meV_per_atom": 13, "magnetic_order": "none"}, "run_times": {"this_property": ["Our DFT code, r²SCAN single point with Bader charges (8 atoms, 900 k-points): 22 s on 4 vCPUs (AMD EPYC)."]}}